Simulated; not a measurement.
{"formula": "LaCuGe", "space_group": "P-6m2", "property": "band gap", "method": {"name": "HSE06, without phonons or spin–orbit coupling", "program": "dft", "known_error": "In our tests HSE06 closed several narrow gaps, of up to 0.3 eV, and an optical one of 0.75 eV. A zero can also be false where the real crystal has a lower symmetry."}, "caution": "The crystal's structure or ground state is in some doubt; see the notes after the results.", "values": {"band_gap_eV": 0.0}, "structure": {"cell": {"a": 4.239, "c": 4.249}, "sites": [["La", "1a", 0, 0, 0], ["Cu", "1d", "1/3", "2/3", 0.5], ["Ge", "1f", "2/3", "1/3", 0.5]], "relaxed_in": "r²SCAN", "starting_structure": "a calculated one from the Materials Project"}, "ground_state": {"method": "r²SCAN", "program": "dft", "energy_above_hull_meV_per_atom": 23, "band_gap_eV": 0.0, "magnetic_order": "none"}, "notes_on_the_results": {"notes": ["The remaining notes are on the crystal's structure and ground state.", "The crystal lies 23 meV per atom above another structure of this formula, one built by analogy with a form of CeCuGe, in space group P6_3/mmc."]}, "run_times": {"this_property": ["HSE06 single point with band energies (3 atoms, 7×7×7 k-mesh, bands at 7 k-points): 22 s on 16 vCPUs (AMD EPYC)."]}}